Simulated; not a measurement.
{"formula": "CaIn2SnO6", "space_group": "R3", "property": "surface energy and band edges", "of": {"face": "(1 0 -1 1)", "terminations": ["O, with In at 0.34 Å beneath it as cut", "O, with Ca at 0.45 Å beneath it as cut"]}, "method": {"name": "r²SCAN on a slab", "program": "dft"}, "notes": ["The cut breaks 10.5 In–O (2.15 to 2.28 Å), 7.0 Ca–O (2.26 to 2.44 Å) and 3.5 Sn–O (2.11 Å) bonds per nm², for the two new faces together.", "The slab's two sides differ, so its energy and stress are their means, and any pair of numbers is in the order of the terminations.", "The slab is bare and stoichiometric. A learned potential (PET-OMat) chose its cut.", "The values leave out spin–orbit coupling.", "The remaining notes are on the crystal's structure and ground state.", "The gap of an oxide of Zn, Cd, In or tetravalent Sn in r²SCAN is often half the real one."], "caution": "Some of these results are doubtful; see the notes after them.", "values": {"mean_surface_energy_J_per_m2": null, "ionisation_energy_eV": null, "electron_affinity_eV": null}, "structure": {"cell": {"a": 5.53, "c": 14.744}, "sites": [["Ca", "3a", 0, 0, 0], ["In", "3a", 0, 0, 0.2156], ["In", "3a", 0, 0, 0.7206], ["Sn", "3a", 0, 0, 0.5128], ["O", "9b", 0.0118, 0.3579, 0.7827], ["O", "9b", 0.0635, 0.6897, 0.2755]], "relaxed_in": "r²SCAN", "starting_structure": "a calculated one from the Alexandria database", "slab": {"atoms": 50, "thickness_A": 22.8, "surface_cell": {"a": 5.53, "b": 5.86, "gamma": 118.2}}}, "ground_state": {"method": "r²SCAN", "program": "dft", "energy_above_hull_meV_per_atom": 35, "magnetic_order": "none"}, "notes_on_the_results": {"notes": ["As cut, the slab has an electric field inside, from a polar cut or from charge that passes between its sides, and it wasn't relaxed. Another termination of this face needn't have one. Such a field tilts a slab's levels, and makes its energy depend on its thickness. So its figures are unreliable, and none is given as a value."], "on_the_method": {"known_error": "None applies, since it gives no value."}}, "run_times": {"this_property": ["The learned potential PET-OMat, first guess at the structure, which DFT may not use (10 atoms): 13 s on 4 vCPUs (AMD EPYC).", "The learned potential PET-OMat, screening and relaxations of candidate slabs, 6 runs (at most 128 atoms): from 52 s (1 face) to 4.4 min (14 faces) on 16 vCPUs, summing to 12 min.", "r²SCAN single point, 17 runs: from 11 s (50 atoms, 16 k-points, cell with vacuum) to 10 min (90 atoms, 50 k-points, cell with vacuum) on 16 vCPUs, summing to 22 min.", "r²SCAN single point, 6 runs (10 atoms): from 12 s (80 k-points) to 18 s (96 k-points) on 4 vCPUs, summing to 87 s.", "r²SCAN relaxation in a fixed cell, 2 runs (6 k-points, cell with vacuum): 33 s (40 atoms, 5 steps) and 37 s (60 atoms, 6 steps) on 16 vCPUs (Intel Xeon).", "r²SCAN single point with band energies (60 atoms, 12 k-points, bands at 29 k-points, cell with vacuum): 63 s on 16 vCPUs (AMD EPYC).", "r²SCAN single point with band energies (10 atoms, 4×4×4 k-mesh, bands at 1 k-point): 8 s on 4 vCPUs (AMD EPYC).", "HSE06 single point with band energies (10 atoms, 4×4×4 k-mesh, bands at 1 k-point): 22 s on 16 vCPUs (AMD EPYC).", "HSE06 single point (40 atoms, 6 k-points, cell with vacuum): 63 s on 16 vCPUs (AMD EPYC).", "Together these used 10 vCPU-hours.", "These runs were for 7 cuts of its faces together."]}}